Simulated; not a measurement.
{"reaction": "[Ga(C₂H₃N₃)₂(H₂O)₄]³⁺ ⇌ [Ga(C₂H₃N₃)₂(OH)(H₂O)₃]²⁺ + H⁺", "what": "Loss of a proton from Ga(III) with 2 × 1,2,4-triazole, at a net charge of +3", "ligand": {"name": "1,2,4-triazole", "as_a_neutral_molecule": "C₂H₃N₃", "SMILES_without_its_movable_protons,_and_with_its_donors_numbered": "c1[n:3]c[n-:1][n:2]1"}, "about": "An equilibrium in water at 25 °C and infinite dilution, of the sort that decides what wet etches, cleans and polishes dissolve and keep in solution. A complex here has one central atom, and is given in its lowest form found, with whatever number of bound waters that has. Ions and ligands are crossed to fill series, so many of these species would really precipitate, polymerise or react further, or form too slowly to be seen, and none of that is considered.", "series": ["Loss of a proton from M(III) with 2 × 1,2,4-triazole, at a net charge of +3", "Loss of a proton from Ga(III) with 2 × L, at a net charge of +3", "Loss of a proton from Ga(III) with n × 1,2,4-triazole, at a net charge of +3", "Loss of a proton from Ga(III) with 2 × 1,2,4-triazole, at a net charge of q"], "method": {"solvent": "There are two models of the water, both inside a continuum. The fuller one gives each solute 12 explicit outer waters, beyond any that are bound to its centre. The other has no outer waters. The continuum has no hydrogen bonds, and hydrates small or highly charged ions too weakly, so without outer waters a reaction that neutralises charge is often too favourable by many powers of ten.", "structures": "The learned potential OrbMol-v2, with a cheap continuum and corrections from DFT, searched the number of bound waters, the donors, the protons' places, the shape and the conformation. The lowest forms were then relaxed in B3LYP-D4 by PySCF, in C-PCM water with SMD's radii, with def2-SVP on H to F, def2-TZVP on heavier atoms (less the main groups' f functions), and diffuse functions on N, chalcogens and halogens. They were ranked by their free energy in ωB97M-V, the main method, less 8 kJ/mol for each bound water, which is our estimate of its gain from outer waters. The lowest was given outer waters, as were any close second and any likely form with one or two more bound waters, which may last only among outer ones. The lowest of those was then taken, by that method and the potential's vibrations, or by DFT's own where those were in doubt. It's used in every method. The model with no outer waters uses the form from which that cluster was begun, which needn't be its own lowest. Except under its clusters, a species is described below as it is with no outer waters.", "outer_waters": "The learned potential searched about 250 arrangements of the outer waters on that form, and B3LYP-D4 relaxed the whole of the likeliest cluster in which the solute keeps its protons and ligands. Its vibrations are from one-sided differences of DFT's forces, less the potential's estimate of their anharmonic error. A solute X has the chemical potential of X(H₂O)₁₂, less that of (H₂O)₁₂ at a twelfth of the liquid's concentration. One minimum so stands for the liquid's many arrangements. Bound waters may come off as it relaxes, which leaves more than 12 outer ones, and those further ones are subtracted at water's own chemical potential. The solute's conformation isn't searched again among the waters, so it may keep an inner hydrogen bond that they would really open. A free ligand, or an ion with only water's ligands, usually has the mean of two or three independent searches. Any CCSD(T) value with outer waters is ωB97M-V's, plus what CCSD(T) changes in the reaction without them, in which each proton is for this counted as H₃O⁺ less H₂O. There is none if a species has another form among the waters.", "free_energies": "All methods share the terms for nuclear motion: a rigid rotor with B3LYP-D4's unscaled harmonic vibrations, from differences of its forces, with Grimme's free-rotor entropy for modes under about 100 cm⁻¹. Small imaginary wavenumbers, which waters' nearly free turns often give, count as real. The terms include the spin's multiplicity and the symmetry number, which for a complex and its clusters is that of its donors on the nearest ideal polyhedron, halved if it's chiral and its ligand isn't. A linear complex has the whole molecule's, if that is larger. Other forms, conformers and orbital degeneracy aren't counted. Solutes are at 1 mol/L, and water is the pure liquid.", "energies": "Final energies are single points by PySCF, in the def2-TZVPD basis with density fitting, in SMD's continuum of water at 25 °C, with SMD18's radii for Br and I and at least 2 Å for each metal. Elements past Kr have def2's scalar-relativistic core potentials, and there is no other relativity, no spin–orbit coupling and no counterpoise correction. The second continuum is C-PCM, with 1.2 times the van der Waals radii (1.32 Å for H, and at least 2.4 Å for metals) and no surface tensions. The values in a vacuum are on the same structures. There most ions with two or more negative charges don't bind their last electrons, which only the basis holds in.", "water": "With outer waters, a water molecule's chemical potential is the step from (H₂O)₁₂ to (H₂O)₁₃, by the means of about 16 searches of each. Without them, it's that of one molecule in the continuum, at 55.34 mol/L.", "protons": "With outer waters, the proton's chemical potential is calculated, as the step from (H₂O)₁₂ to H⁺(H₂O)₁₂. Without them it isn't calculated: its hydration free energy is −1112.5 kJ/mol, which Tissandier and colleagues derived from measurements (as given by Kelly, Cramer and Truhlar, J. Phys. Chem. B 111, 408).", "properties": "Charges, spins and Wiberg's bond orders are of ωB97M-V's orbitals in SMD, in intrinsic atomic orbitals that are built on the free atoms' Hartree–Fock orbitals. The frontier levels are that calculation's too, where the lowest empty one is often a diffuse state, and the dipole is about the centre of mass.", "tests": "Of 464 species that were searched again with twice the starts, 13 came out over 14 kJ/mol lower with outer waters, which is 2.5 powers of ten in a constant, and 13 as much higher. The largest fall was 25 kJ/mol. Of 925 searches of outer waters on ions that had several, 1 ended over 25 kJ/mol above their middle one, or the lower of two. Such a stray is left out, but wouldn't be noticed in a complex with a ligand, which nearly always has only one. In 189 reactions with no outer waters, ωB97M-V/def2-QZVPPD was 2.9 kJ/mol from the main method on average (4.2% of their free energies' mean size). In 189 reactions with no outer waters, ωB97M-V by Psi4 was 0.9 kJ/mol from the main method on average (1.3% of their free energies' mean size).", "runs": "The runs below include those on rival forms, whose warnings needn't apply to the forms that are used."}, "doubts": ["Some of these results are doubtful; see the notes after them."], "results": [{"model": "with 12 outer waters", "equation": "[Ga(C₂H₃N₃)₂(H₂O)₄]³⁺ ⇌ [Ga(C₂H₃N₃)₂(OH)(H₂O)₃]²⁺ + H⁺", "known_error": "Against 183 pKa values of complexes and oxoacids that were measured, or follow from measured constants, ωB97M-V's values with 12 outer waters were 1.6 powers of ten off on average (26% of their mean size), with a mean error of −0.3. The other methods' average misses were: PBE0-D3(BJ) 2.2, r²SCAN-D4 2.6, CCSD(T) 2.1 (on 81). Between like-charged cases that differ only in the ion or the ligand, the 1548 changes were off by 55% of their measured mean size, and 90% of the 1221 of a power of ten or more had the right sign. Within one oxidation state, the 563 changes were off by 80% of their measured mean size, and 85% of the 362 of a power of ten or more had the right sign. The check of ωB97M-V, whose marks were 2 powers of ten, 50% and 85%, was missed. For the 15 with this case's charges, the mean error was −0.6, with a standard deviation of 1.4. For the 4 with this ion, the mean error was +0.5. Too few have this ligand to give an error for those.", "scatter": "Independent searches of one solute's outer waters scatter by about 6 kJ/mol, which here is a standard deviation of about 1.4 in the value.", "pKa": {"ωB97M-V": 0.0, "PBE0-D3(BJ)": -0.2, "r²SCAN-D4": -1.2}, "agreement": "The 3 methods agree in sign, and span 1.2. They share the structures and the model of the water, whose errors aren't in that spread."}, {"model": "with no outer waters", "equation": "[Ga(C₂H₃N₃)₂(H₂O)₄]³⁺ ⇌ [Ga(C₂H₃N₃)₂(OH)(H₂O)₃]²⁺ + H⁺", "known_error": "Against 184 pKa values of complexes and oxoacids that were measured, or follow from measured constants, ωB97M-V's values with no outer waters were 3.7 powers of ten off on average (61% of their mean size), with a mean error of −1.6. The other methods' average misses were: PBE0-D3(BJ) 3.7, r²SCAN-D4 3.6, LC-ωPBE-D3(BJ) 3.8, CCSD(T) 4.3 (on 98). Between like-charged cases that differ only in the ion or the ligand, the 1583 changes were off by 91% of their measured mean size, and 87% of the 1256 of a power of ten or more had the right sign. Within one oxidation state, the 564 changes were off by 118% of their measured mean size, and 85% of the 363 of a power of ten or more had the right sign. The check of ωB97M-V, whose marks were 2 powers of ten, 50% and 85%, was missed. For the 15 with this case's charges, the mean error was −6.8, with a standard deviation of 3.8. For the 4 with this ion, the mean error was −5.2. Too few have this ligand to give an error for those.", "pKa": {"ωB97M-V": -3.2, "PBE0-D3(BJ)": -0.4, "r²SCAN-D4": -1.9, "LC-ωPBE-D3(BJ)": -0.1}, "agreement": "The 4 methods agree in sign, and span 3.1, or 97% of ωB97M-V's value. They share the structures and the model of the water, whose errors aren't in that spread.", "in_another_continuum": {"ωB97M-V in C-PCM": -8.0}}], "free_energy's_parts_kJ_per_mol": {"ωB97M-V energy in a vacuum": 287.3, "ωB97M-V SMD solvation": 860.2, "the protons' cited hydration": -1112.5, "B3LYP-D4 nuclear motion, with spin and symmetry": -53.6, "total with no outer waters": -18.5, "ωB97M-V change to the model with outer waters": 18.8, "total with 12 outer waters": 0.3}, "species": [{"species": "[Ga(C₂H₃N₃)₂(H₂O)₄]³⁺", "spin": "singlet", "coordination_number": 6, "shape": "octahedral", "opposite_each_other": ["H₂O and H₂O", "H₂O and ring N (like atom 1) of C₂H₃N₃", "H₂O and ring N (like atom 1) of C₂H₃N₃"], "bonds_to_the_centre": [{"donor": "ring N (like atom 1) of C₂H₃N₃", "B3LYP-D4_lengths_Å": [2.02, 2.025], "ωB97M-V_bond_orders": [0.46, 0.46]}, {"donor": "H₂O", "B3LYP-D4_lengths_Å": [2.009, 2.014, 2.037, 2.039], "ωB97M-V_bond_orders": [0.4, 0.4, 0.38, 0.38]}], "ωB97M-V_charges_e": {"Ga": 1.32, "C₂H₃N₃, on average": 0.39, "H₂O, on average": 0.23}, "the_ligands'_movable_protons_are_on": {"ring N (like atom 3)": 2}, "most_positive_proton": {"on": "O", "ωB97M-V_charge_e": 0.453, "B3LYP-D4_bond_length_Å": 0.974}, "ωB97M-V_levels_eV": {"highest filled": -11.02, "lowest empty": 0.304}, "ωB97M-V_dipole_D": 5.0, "ωB97M-V_SMD_solvation_energy_kJ_per_mol": -1631.5, "B3LYP-D4_zero_point_energy_kJ_per_mol": 592.5, "symmetry_number": 2, "searched": {"relaxations by the learned potential": 264, "constitutions ranked by DFT": 26, "forms that DFT began to relax": 9}, "B3LYP-D4_harmonic_wavenumbers_cm⁻¹": "67i 33 37 42 61 94 96 110 146 158 167 190 196 207 231 235 248 263 267 296 303 357 359 411 426 469 514 612 629 632 633 697 700 702 713 719 745 822 832 893 894 917 918 981 981 997 998 1083 1085 1122 1122 1170 1171 1232 1232 1354 1355 1446 1447 1537 1542 1560 1563 1583 1584 1590 1598 3290 3290 3299 3299 3434 3446 3565 3567 3710 3714 3754 3761 3782 3784", "B3LYP-D4_atoms_Å": "Ga 0.000 0.000 0.000; C -3.580 -1.356 -1.367; N -4.001 -1.129 -0.091; C -2.942 -0.651 0.589; N -1.922 -0.590 -0.244; N -2.317 -1.033 -1.478; H -4.214 -1.747 -2.160; H -2.938 -0.368 1.639; C -0.888 3.924 0.523; N -0.816 3.984 -0.837; C -0.506 2.748 -1.267; N -0.394 1.970 -0.206; N -0.633 2.705 0.924; H -1.122 4.774 1.161; H -0.373 2.449 -2.304; O 0.506 -1.934 0.391; O 0.203 -0.279 -1.979; O 1.992 0.429 0.053; O -0.256 0.258 1.981; H -4.938 -1.292 0.284; H -0.969 4.808 -1.422; H 1.113 -2.094 1.136; H 0.855 -2.444 -0.362; H 0.979 -0.774 -2.296; H -0.610 -0.724 -2.321; H 2.268 1.217 0.556; H 2.592 -0.290 0.320; H -0.391 1.224 2.140; H 0.466 -0.039 2.563", "its_clusters_with_outer_waters": [{"hydrogen_bonds_given_to_the_outer_waters": 7, "hydrogen_bonds_taken_from_them": 2, "ωB97M-V_charge_on_them_e": 0.68, "B3LYP-D4_bonds_to_the_centre_Å": {"ring N (like atom 1) of C₂H₃N₃": [2.046, 2.048], "H₂O": [1.987, 2.01, 2.018, 2.02]}, "ωB97M-V_chemical_potential_less_that_with_no_outer_waters_kJ_per_mol": -51.2}], "the_first_cluster's_B3LYP-D4_atoms_Å": "Ga 0.000 0.000 0.000; C -3.612 -0.604 -1.822; N -4.130 -0.396 -0.582; C -3.079 -0.166 0.227; N -1.975 -0.231 -0.493; N -2.304 -0.508 -1.790; H -4.211 -0.819 -2.704; H -3.136 0.038 1.293; C -0.547 3.993 0.729; N -0.404 4.116 -0.617; C -0.177 2.875 -1.085; N -0.183 2.037 -0.066; N -0.416 2.737 1.087; H -0.738 4.827 1.402; H -0.020 2.612 -2.128; O 0.124 -2.005 0.198; O 0.374 -0.099 -1.949; O 1.958 0.216 0.401; O -0.489 0.102 1.957; H -5.150 -0.415 -0.306; H -0.458 5.001 -1.181; H 0.079 -2.320 1.116; H 0.907 -2.490 -0.230; H 1.166 -0.625 -2.305; H -0.443 -0.383 -2.415; H 2.149 0.957 1.069; H 2.401 -0.599 0.776; H -0.486 1.039 2.240; H 0.140 -0.414 2.549; O 3.070 -1.983 1.421; H 4.024 -1.973 1.595; H 2.923 -2.578 0.645; O 2.416 2.123 2.118; H 1.562 2.587 2.144; H 2.500 1.690 3.007; O -0.562 6.470 -2.028; H -1.183 6.444 -2.774; H 0.281 6.751 -2.420; O 3.952 0.630 -1.565; H 3.248 0.629 -0.881; H 3.888 1.497 -1.992; O 2.783 -1.778 -5.459; H 2.435 -1.058 -6.008; H 2.291 -2.563 -5.747; O 2.648 0.749 4.455; H 2.113 -0.037 4.197; H 2.185 1.135 5.214; O -6.769 -0.429 0.068; H -7.041 0.365 0.592; H -7.036 -1.193 0.601; O 2.014 -5.790 -1.612; H 2.546 -6.390 -1.066; H 1.113 -6.148 -1.559; O 1.221 -1.346 3.341; H 0.871 -2.094 3.847; H 1.880 -1.719 2.706; O 2.197 -3.177 -0.827; H 2.126 -4.119 -1.116; H 2.399 -2.626 -1.623; O 2.500 -1.331 -2.776; H 3.163 -0.650 -2.502; H 2.603 -1.475 -3.749; O -7.518 1.805 1.485; H -7.871 2.501 0.908; H -6.778 2.229 1.950"}, {"species": "[Ga(C₂H₃N₃)₂(OH)(H₂O)₃]²⁺", "spin": "singlet", "coordination_number": 6, "shape": "octahedral", "opposite_each_other": ["H₂O and OH", "H₂O and ring N (like atom 1) of C₂H₃N₃", "H₂O and ring N (like atom 1) of C₂H₃N₃"], "bonds_to_the_centre": [{"donor": "ring N (like atom 1) of C₂H₃N₃", "B3LYP-D4_lengths_Å": [2.047, 2.052], "ωB97M-V_bond_orders": [0.43, 0.42]}, {"donor": "OH", "B3LYP-D4_lengths_Å": [1.857], "ωB97M-V_bond_orders": [0.66]}, {"donor": "H₂O", "B3LYP-D4_lengths_Å": [2.076, 2.094, 2.097], "ωB97M-V_bond_orders": [0.35, 0.34, 0.33]}], "ωB97M-V_charges_e": {"Ga": 1.28, "C₂H₃N₃, on average": 0.36, "OH": -0.55, "H₂O, on average": 0.19}, "the_ligands'_movable_protons_are_on": {"ring N (like atom 3)": 2}, "most_positive_proton": {"on": "O", "ωB97M-V_charge_e": 0.444, "B3LYP-D4_bond_length_Å": 0.973}, "ωB97M-V_levels_eV": {"highest filled": -10.78, "lowest empty": 0.463}, "ωB97M-V_dipole_D": 3.01, "ωB97M-V_SMD_solvation_energy_kJ_per_mol": -771.2, "B3LYP-D4_zero_point_energy_kJ_per_mol": 559.5, "symmetry_number": 1, "searched": {"relaxations by the learned potential": 264, "constitutions ranked by DFT": 32, "forms that DFT began to relax": 9}, "other_forms": [{"form": "[Ga(C₂H₃N₃)₂(OH)(H₂O)₂]²⁺", "spin": "singlet", "shape": "trigonal bipyramidal", "donors": {"ring N (like atom 1) of C₂H₃N₃": 2, "H₂O": 2, "OH": 1}, "the_ligands'_movable_protons_are_on": {"ring N (like atom 3)": 2}, "free_energy_above_it_with_no_outer_waters_kJ_per_mol": {"ωB97M-V": 10.0, "PBE0-D3(BJ)": 5.0, "r²SCAN-D4": 13.9, "LC-ωPBE-D3(BJ)": 3.8}}], "B3LYP-D4_harmonic_wavenumbers_cm⁻¹": "62i 37 42 59 65 81 88 111 114 154 163 169 193 201 209 225 237 241 249 260 314 319 377 466 492 496 584 632 634 651 680 701 702 707 713 814 841 888 888 890 913 914 982 982 996 997 1081 1083 1123 1125 1167 1169 1230 1231 1352 1353 1446 1448 1551 1553 1576 1577 1579 1593 1620 3288 3288 3297 3298 3460 3493 3571 3573 3727 3732 3799 3805 3814", "B3LYP-D4_atoms_Å": "Ga 0.000 0.000 0.000; C 3.215 2.473 -0.582; N 3.713 1.841 0.518; C 2.779 0.951 0.907; N 1.760 1.042 0.076; N 2.028 1.998 -0.864; H 3.742 3.253 -1.129; H 2.861 0.279 1.758; C -2.295 2.914 1.766; N -1.933 2.284 2.918; C -1.134 1.258 2.562; N -1.018 1.270 1.250; N -1.747 2.309 0.741; H -2.943 3.787 1.725; H -0.670 0.550 3.245; O 0.512 -1.293 1.231; O -0.538 1.332 -1.499; O 0.812 -1.061 -1.616; O -1.844 -0.873 -0.471; H 4.616 2.008 0.965; H -2.210 2.538 3.868; H -0.246 -1.765 1.605; H 0.276 1.855 -1.692; H -1.165 1.969 -1.083; H 0.300 -1.046 -2.442; H 0.954 -2.000 -1.404; H -2.080 -0.866 -1.415; H -1.919 -1.800 -0.186", "its_clusters_with_outer_waters": [{"hydrogen_bonds_given_to_the_outer_waters": 7, "hydrogen_bonds_taken_from_them": 3, "ωB97M-V_charge_on_them_e": 0.44, "B3LYP-D4_bonds_to_the_centre_Å": {"ring N (like atom 1) of C₂H₃N₃": [2.054, 2.059], "OH": [1.895], "H₂O": [2.023, 2.071, 2.086]}, "ωB97M-V_chemical_potential_less_that_with_no_outer_waters_kJ_per_mol": -39.4}], "the_first_cluster's_B3LYP-D4_atoms_Å": "Ga 0.000 0.000 0.000; C 3.337 2.317 0.694; N 3.909 1.463 -0.199; C 2.936 0.610 -0.568; N 1.827 0.935 0.073; N 2.074 2.014 0.876; H 3.869 3.132 1.180; H 3.049 -0.205 -1.275; C -1.751 3.138 2.019; N -1.492 2.371 3.112; C -0.924 1.241 2.649; N -0.845 1.320 1.336; N -1.364 2.517 0.931; H -2.213 4.122 2.059; H -0.585 0.410 3.261; O 0.520 -1.244 1.331; O -0.654 1.406 -1.396; O 0.647 -1.019 -1.623; O -1.831 -0.944 -0.214; H 4.899 1.466 -0.536; H -1.695 2.607 4.112; H -0.170 -1.894 1.526; H 0.037 1.698 -2.075; H -0.937 2.194 -0.878; H -0.021 -1.123 -2.361; H 0.968 -1.939 -1.420; H -2.396 -0.585 -0.944; H -1.674 -1.919 -0.414; O -2.252 -4.113 1.935; H -1.564 -4.323 2.585; H -2.541 -3.192 2.152; O 0.865 0.031 -4.976; H 0.573 0.293 -5.862; H 0.129 -0.515 -4.608; O -2.949 0.248 -2.375; H -2.278 0.941 -2.198; H -3.792 0.700 -2.530; O 2.796 -2.528 1.104; H 1.948 -2.009 1.266; H 2.913 -3.086 1.887; O 1.071 2.100 -3.226; H 1.044 1.363 -3.892; H 1.980 2.109 -2.889; O -1.845 -3.948 -3.227; H -1.803 -3.911 -2.242; H -2.773 -4.130 -3.438; O -3.002 -1.478 2.282; H -3.962 -1.354 2.255; H -2.678 -1.160 1.411; O -2.057 3.044 5.732; H -2.609 2.391 6.193; H -1.270 3.138 6.291; O 1.406 -3.508 -0.970; H 2.032 -3.313 -0.222; H 1.884 -4.062 -1.605; O 6.542 1.512 -1.068; H 6.632 1.638 -2.026; H 7.032 0.695 -0.882; O -1.082 -1.358 -3.629; H -1.863 -0.829 -3.356; H -1.370 -2.304 -3.575; O -1.340 -3.517 -0.565; H -1.620 -3.856 0.322; H -0.363 -3.614 -0.612"}], "notes_on_the_results": {"doubts": ["[Ga(C₂H₃N₃)₂(H₂O)₄]³⁺: In a cluster with outer waters: It has an imaginary wavenumber of 125i cm⁻¹, which was counted as real, so it may not be a minimum."]}, "run_times": ["a search by a learned potential (OrbMol-v2, with a cheap continuum), with single points and forces by B3LYP-D4 in C-PCM water in PySCF, 2 runs (28 to 32 atoms): 1,018 to 1,051 s each on 16 vCPUs (AMD EPYC, Intel Xeon).", "relaxation of the likeliest forms by B3LYP-D4 in C-PCM water, in PySCF, 2 runs (28 to 29 atoms): 880 to 885 s each on 16 vCPUs (AMD EPYC, Intel Xeon).", "a search by a learned potential (OrbMol-v2, with a cheap continuum), with single points by B3LYP-D4 in C-PCM water in PySCF (3 atoms): 18 s on 8 vCPUs (AMD EPYC).", "relaxation of the likeliest forms by B3LYP-D4 in C-PCM water, in PySCF (3 atoms): 17 s on 4 vCPUs (AMD EPYC).", "vibrations by B3LYP-D4 in C-PCM water, in PySCF (3 atoms): 5 s on 4 vCPUs (AMD EPYC).", "def2-TZVPD single points in PySCF, in four functionals in SMD water, and in ωB97M-V also in C-PCM and a vacuum (3 atoms): 11 s on 4 vCPUs (AMD EPYC).", "def2-TZVPD single points in PySCF, in four functionals in SMD water, and in ωB97M-V also in C-PCM and a vacuum, 8 runs (25 to 29 atoms): 454 to 1,183 s each on 8 vCPUs (AMD EPYC, Intel Xeon).", "vibrations by B3LYP-D4 in C-PCM water, in PySCF, 3 runs (25 to 29 atoms): 892 to 1,610 s each on 16 vCPUs (AMD EPYC, Intel Xeon).", "a search of outer waters by a learned potential (OrbMol-v2, with a cheap continuum), 2 runs (64 to 65 atoms): 1,440 to 1,796 s each on 32 vCPUs (AMD EPYC).", "relaxation with outer waters by B3LYP-D4 in C-PCM water, in PySCF, 2 runs (64 to 65 atoms): 806 to 1,071 s each on 32 vCPUs (AMD EPYC).", "vibrations with outer waters by B3LYP-D4 in C-PCM water, in PySCF, 8 runs (64 to 65 atoms): 2,891 to 3,960 s each on 32 vCPUs (AMD EPYC, Intel Xeon).", "def2-TZVPD single points in PySCF, in three functionals in SMD water, 2 runs (64 to 65 atoms): 1,148 to 1,331 s each on 32 vCPUs (AMD EPYC)."]}